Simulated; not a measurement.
{"what": "The least recoil energy that knocks HfF off a surface, as in sputtering and in the ion step of plasma atomic layer etching", "surface": "hydroxylated monoclinic HfO₂(001), with 7.6 bridging OH per nm², then modified (added HF: 1 in the cell, or 0.9 per nm²)", "kick": "It's given to the group HfF, led by its Hf, along the outward normal. All its atoms get the same velocity, whereas a real collision usually hits one. Of a recoil of the Hf alone, only 90% would be the motion of the group as a whole, so its threshold could be quite different.", "series": "Other records change the material, its ending, the modifier, its coverage, the kicked atoms or the angle.", "method": "Born–Oppenheimer molecular dynamics in plane-wave PAW DFT, with r²SCAN in VASP, a cutoff of 400 eV and no dipole correction. It has Γ alone, Gaussian smearing of 0.08 eV, whose free energy it follows, and the PAW files F, H, Hf_pv and O.", "search": "The kicked atoms are given one common velocity, and the rest start still, at 0 K. Velocity Verlet moves them on VASP's forces, with no thermostat and a time step that keeps each move under about 0.1 Å. As bonds stretch, the electrons are solved again from spin-polarised starts, and a lower state is taken. A trial near the threshold then goes back to about where that state became the lower. The energy that it still gains is added to the outward motion of the kicked atoms and their ligands. A trial ends once the leading atom has turned back, or has come clear, with whatever it carries, by 2.5 Å more than the covalent radii's sum and at least 4 Å, or by 0.8 Å less once it's over the whole slab and pulled by under 0.2 eV/Å. One that does neither in 1.6 ps or 700 steps, or that nears the slab's next image, counts as not leaving. One that is clear counts as leaving if it has energy to spare. That is its kinetic energy along the normal, less the binding that remains and the numerical drift of the total energy, of which a hot molecule, or one with atoms that weren't kicked, is charged only its rise's share. The binding comes from the slab and the fragment calculated apart, each neutral and as it stands. Kicks are tried until one that takes it off and one that doesn't lie within 6%. That assumes that a stronger kick never does less, which can fail where the atom runs into others or can take them with it. Where that seemed likely, a weaker kick was tried too.", "limits": "This is one site and one direction, and counts only the first flight. What leaves is taken to be neutral, and the electrons stay in their lowest state that was found. Their total spin is free to change, which a real flight may be too quick for, and would then cost more. There are no vibrations, which would spread the threshold, and no spin–orbit coupling, which would lower it for a heavy open-shell atom. It isn't the ion energy at which sputtering begins, since an ion passes on only part of its energy, and that has to be turned outwards.", "check_against_measurements": "Three thresholds in r²SCAN were checked against electron-beam damage. A threshold's largest part is the energy to free an atom, which was checked by 24 elements' cohesive energies, without zero-point or spin–orbit terms. In r²SCAN those are a mean of 0.36 eV (6%) off, and the differences between elements 0.51 eV (25%), of which 94% have the right sign. The three thresholds meet the marks that were set beforehand, and those differences miss theirs, of 20%. Neither check has a surface of this sort, so it's unchecked.", "slab": "Hf₃₂FH₁₇O₇₂, over 106 Å². The slab was cut from the bulk crystal, with 4 trilayers, of which the lowest is held. Water was split on it, at places that were sought with the learned potential PET-MAD and ranked in r²SCAN+rVV10. Its back has the same ending, which is held too. The modified layer is the lowest, in r²SCAN+rVV10 in our DFT code, of those that learned potentials proposed after 4,356 trial structures. A plasma leaves a layer that is less ordered, and often thicker. Its lattice is r²SCAN+rVV10's, from our DFT code. Its free atoms were relaxed in r²SCAN in VASP, to a largest force of 0.03 eV/Å.", "threshold_in_r²SCAN": {"eV": 13.0, "between_eV": [12.61, 13.3], "found": "as the middle of those two kicks, to within 2.7%", "the_Hf_leaves_just_above_it_as": "HfF(OH)₃"}, "the_kicked_atoms": {"about": "In r²SCAN, before the kick. Bonds are judged by distance, up to 1.25 times the covalent radii's sum, but none is counted between a compound's cations, and only one for an H on a non-metal. Bader's charges scatter by about 0.1 e between like atoms.", "kicked_mass_Da": 197.5, "depth_of_the_Hf_under_the_highest_atom_Å": 1.9, "bonds_to_the_rest_Å": {"Hf–O": [1.96, 2.05, 2.16, 2.2, 2.31, 2.35]}, "bonds_within_the_group_Å": {"Hf–F": [1.99]}, "in_the_way": "Going straight, a kicked Hf would pass 1.93 Å from O 110. They're 2.16 Å apart at rest, and their covalent radii sum to 2.41. That atom is carried off too.", "Bader_charges_e": {"the_kicked_Hf": 2.67, "the_whole_group": 1.91, "mean_of_the_atoms_that_hold_it": {"O": -1.31}}, "the_slab's_gap_on_these_k_points_eV": 4.71}, "frozen_removal_energy": {"about": "The energy to take the kicked atoms far away with every atom frozen, theirs and the slab's, as single points on the r²SCAN structure. The slab and the free atoms are each neutral, and each the lowest that a few starting spins led to. The other methods start from r²SCAN's electronic states, and only rVV10 has long-range dispersion. Nothing relaxes, so it's more than a desorption energy.", "eV": {"r²SCAN": 20.68, "r²SCAN+rVV10": 21.08, "PBEsol": 20.34, "RPBE": 18.04, "HSE06": 20.79}, "the_methods": "agree that it costs energy", "spread_eV": 3.04, "spread_%_of_r²SCAN's": 14.7, "moments_in_r²SCAN_μB": {"free HfF": 1, "the slab that is left": 3.0}}, "trials_in_r²SCAN": [{"kick_eV": 10.72, "outcome": "the Hf turned back", "after_fs": 205, "steps_calculated": 137, "highest_rise_of_the_group's_centre_Å": 2.7, "drift_of_the_total_energy_%_of_the_kick": 3.7}, {"kick_eV": 11.95, "outcome": "the Hf turned back", "after_fs": 248, "steps_calculated": 179, "highest_rise_of_the_group's_centre_Å": 3.1, "drift_of_the_total_energy_%_of_the_kick": 5.3}, {"kick_eV": 12.61, "outcome": "HfF(OH)₃ hadn't come clear when the time ran out, though any bonds to the slab were stretched far or broken", "after_fs": 628, "steps_calculated": 701, "highest_rise_of_the_group's_centre_Å": 4.99, "drift_of_the_total_energy_%_of_the_kick": 19.4}, {"kick_eV": 13.3, "outcome": "HfF(OH)₃ leaves", "after_fs": 449, "steps_calculated": 465, "highest_rise_of_the_group's_centre_Å": 6.21, "binding_that_remains_eV": 0.07, "spare_eV": 0.72, "drift_of_the_total_energy_%_of_the_kick": 12.8}, {"kick_eV": 17.08, "outcome": "HfFO(OH)₂ comes clear, but would fall back", "after_fs": 325, "steps_calculated": 231, "highest_rise_of_the_group's_centre_Å": 6.77, "binding_that_remains_eV": 2.97, "spare_eV": -1.1, "drift_of_the_total_energy_%_of_the_kick": 5.8}, {"kick_eV": 18.02, "outcome": "HfFO(OH)₂ leaves", "after_fs": 299, "steps_calculated": 220, "highest_rise_of_the_group's_centre_Å": 6.85, "kinetic_energy_along_the_normal_eV": 3.16, "binding_that_remains_eV": 2.39, "spare_eV": 0.49, "drift_of_the_total_energy_%_of_the_kick": 4.5}, {"kick_eV": 29.26, "outcome": "HfFO(OH)₂ leaves", "after_fs": 140, "steps_calculated": 108, "highest_rise_of_the_group's_centre_Å": 5.51, "kinetic_energy_along_the_normal_eV": 15.11, "binding_that_remains_eV": 2.82, "spare_eV": 11.95, "drift_of_the_total_energy_%_of_the_kick": 2.1}], "the_slowest_flight_that_left": {"about": "In r²SCAN, after the kick of 13.3 eV. The rise, the kinetic energy and the pull are along the normal, for the centre of mass of the kicked atoms with any ligands that hung on them, less any that have broken away. Their moment is that within the PAW spheres, which hold only part of it.", "columns": ["fs", "rise_Å", "kinetic_energy_eV", "the_cell's_potential_energy_eV", "pull_back_eV_per_Å", "moment_μB"], "rows": [[14.8, 0.52, 11.74, 1.28, 4.58, 0.0], [29.8, 1.0, 9.56, 2.59, 4.33, 0.0], [47.8, 1.52, 7.29, 4.09, 4.46, 0.0], [67.3, 2.0, 5.26, 5.92, 4.12, 0.0], [92.8, 2.51, 3.1, 7.77, 4.06, 0.0], [127.3, 3.01, 1.42, 9.45, 2.35, 0.0], [174.08, 3.51, 1.02, 9.06, -0.31, 0.0], [219.93, 4.01, 1.26, 9.3, 0.07, 0.0], [262.44, 4.5, 1.21, 9.43, 1.92, 0.0], [311.77, 5.0, 0.65, 9.75, 2.01, 0.0], [374.83, 5.5, 0.75, 8.88, -1.98, 0.0], [427.33, 6.0, 0.98, 10.35, -1.31, 0.0]], "hardest_pull_eV_per_Å": 4.67, "at_a_rise_of_Å": 0.62, "as_HfF(OH)₃_comes_clear": {"angle_from_the_normal_deg": 23, "kinetic_energy_of_its_sideways_motion_eV": 0.19, "kinetic_energy_of_its_rotation_and_vibration_eV": 1.6, "kinetic_energy_of_the_slab_eV": 2.79, "largest_move_of_an_atom_of_the_slab_Å": 1.71}}, "tests_of_the_method": {"The frozen removal energy in r²SCAN on a shifted 2×2 mesh": {"eV": 20.73, "difference_eV": 0.04, "difference_%": 0.2}}, "structure": {"about": "In Å, with atoms counted from 0.", "cell": [[10.179, 0.0, 0.0], [0.0, 10.368, 0.0], [0.0, 0.0, 25.8]], "symbols": ["H", "H", "H", "H", "O", "O", "O", "O", "H", "H", "H", "H", "O", "O", "O", "O", "O", "O", "O", "O", "Hf", "Hf", "Hf", "Hf", "Hf", "Hf", "Hf", "Hf", "O", "O", "O", "O", "O", "O", "O", "O", "O", "O", "O", "O", "O", "O", "O", "O", "Hf", "Hf", "Hf", "Hf", "Hf", "Hf", "Hf", "Hf", "O", "O", "O", "O", "O", "O", "O", "O", "O", "O", "O", "O", "O", "O", "O", "O", "Hf", "Hf", "Hf", "Hf", "Hf", "Hf", "Hf", "Hf", "O", "O", "O", "O", "O", "O", "O", "O", "O", "O", "O", "O", "O", "O", "O", "O", "Hf", "Hf", "Hf", "Hf", "Hf", "Hf", "Hf", "Hf", "O", "O", "O", "O", "O", "O", "O", "O", "H", "O", "O", "O", "O", "H", "H", "F", "H", "H", "H", "H", "H", "H"], "positions": [[8.379, 7.145, 2.0], [3.289, 7.146, 2.0], [3.292, 1.962, 2.0], [8.381, 1.962, 2.001], [8.919, 6.507, 2.472], [3.829, 6.508, 2.472], [8.92, 1.324, 2.473], [3.831, 1.323, 2.473], [0.564, 5.377, 2.64], [0.565, 0.193, 2.641], [5.654, 0.192, 2.641], [5.653, 5.374, 2.643], [9.429, 9.07, 2.774], [4.34, 9.07, 2.774], [9.429, 3.885, 2.775], [4.339, 3.886, 2.775], [1.187, 5.975, 3.099], [6.277, 0.791, 3.099], [1.188, 0.791, 3.1], [6.276, 5.973, 3.1], [2.993, 4.966, 3.691], [8.083, 4.966, 3.691], [2.994, 10.15, 3.691], [8.083, 10.15, 3.691], [10.158, 7.59, 3.924], [5.069, 7.59, 3.924], [10.158, 2.406, 3.924], [5.069, 2.406, 3.925], [1.733, 8.621, 4.218], [6.823, 8.621, 4.218], [6.823, 3.437, 4.218], [1.733, 3.438, 4.218], [3.592, 6.409, 5.028], [8.681, 6.409, 5.028], [3.591, 1.225, 5.029], [8.681, 1.225, 5.029], [4.026, 9.075, 5.307], [9.12, 3.891, 5.304], [4.027, 3.888, 5.304], [9.125, 9.074, 5.302], [0.81, 6.833, 5.834], [5.897, 6.84, 5.837], [5.893, 1.659, 5.837], [0.815, 1.647, 5.836], [7.55, 7.961, 6.187], [2.456, 7.962, 6.198], [7.551, 2.771, 6.189], [2.463, 2.773, 6.198], [4.703, 5.395, 6.65], [9.791, 5.398, 6.646], [4.699, 0.215, 6.648], [9.81, 0.207, 6.657], [6.397, 4.271, 6.918], [1.311, 9.447, 6.95], [6.405, 9.477, 6.897], [1.3, 4.266, 6.929], [8.223, 6.511, 7.583], [3.125, 6.514, 7.598], [8.225, 1.323, 7.593], [3.125, 1.323, 7.609], [3.628, 9.026, 7.871], [8.716, 9.015, 7.852], [8.705, 3.831, 7.861], [3.613, 3.828, 7.861], [0.36, 6.074, 8.526], [5.442, 0.877, 8.526], [5.43, 6.049, 8.52], [0.361, 0.881, 8.54], [2.091, 10.152, 8.851], [2.061, 4.953, 8.794], [7.141, 10.127, 8.784], [7.15, 4.965, 8.791], [9.375, 7.576, 9.246], [4.277, 7.577, 9.254], [9.345, 2.366, 9.249], [4.268, 2.366, 9.276], [0.886, 8.673, 9.599], [6.029, 8.57, 9.477], [5.952, 3.514, 9.584], [0.855, 3.483, 9.573], [2.708, 6.458, 10.188], [7.859, 6.429, 10.162], [2.725, 1.267, 10.234], [7.787, 1.242, 10.171], [8.289, 9.118, 10.385], [3.208, 9.12, 10.433], [8.265, 3.93, 10.408], [3.168, 3.955, 10.394], [10.109, 6.958, 11.257], [5.018, 6.895, 11.216], [10.041, 1.732, 11.231], [5.014, 1.796, 11.196], [6.72, 8.011, 11.444], [1.695, 7.972, 11.447], [6.658, 2.94, 11.512], [1.578, 2.866, 11.486], [8.814, 0.185, 11.717], [3.974, 0.185, 11.912], [3.856, 5.302, 11.75], [8.982, 5.312, 11.728], [5.542, 4.383, 12.233], [0.448, 9.578, 12.223], [5.66, 9.554, 11.943], [0.499, 4.381, 12.193], [7.526, 6.464, 12.774], [2.327, 6.37, 12.772], [2.09, 1.226, 12.749], [7.45, 1.341, 12.8], [1.073, 10.278, 12.555], [8.018, 9.039, 12.939], [2.943, 8.919, 12.879], [2.971, 3.744, 12.945], [8.037, 3.891, 12.973], [8.552, 3.252, 13.475], [3.66, 3.157, 13.289], [4.434, 0.852, 13.729], [6.895, 5.791, 13.096], [2.35, 1.387, 13.668], [6.774, 0.768, 13.207], [1.641, 5.666, 12.877], [2.976, 8.679, 13.81], [8.582, 8.43, 13.427]], "held_atoms": [0, 1, 2, 3, 4, 5, 6, 7, 8, 9, 10, 11, 12, 13, 14, 15, 16, 17, 18, 19, 20, 21, 22, 23, 24, 25, 26, 27, 28, 29, 30, 31, 32, 33, 34, 35], "kicked_atoms": [97, 115], "direction_of_the_kick": [0, 0, 1], "moves_of_over_0.2_Å_by_the_end_of_the_trial_at_13.3_eV": {"O 66": [0.09, 0.13, -0.13], "Hf 75": [0.1, -0.11, 0.33], "O 76": [-0.13, 0.2, 0.09], "O 77": [-0.13, 0.12, 0.15], "O 78": [-0.03, 0.19, 0.06], "O 91": [0.38, -0.07, -0.03], "Hf 94": [0.03, 0.27, -0.06], "Hf 97": [1.09, -0.82, 6.32], "O 100": [-0.18, -0.02, 0.09], "O 101": [-0.04, -0.17, 0.2], "O 102": [-0.39, 0.48, 4.36], "O 104": [0.2, -0.04, -0.11], "O 105": [0.12, 0.25, 0.06], "O 106": [1.04, -2.18, 5.69], "H 108": [-0.92, -1.25, 0.72], "O 109": [-0.71, 0.14, -0.33], "O 110": [3.24, -0.74, 5.58], "O 111": [-0.22, -0.85, 0.08], "H 113": [0.07, 0.0, -0.29], "H 114": [-0.12, -0.77, -0.03], "F 115": [1.14, 0.26, 5.19], "H 116": [0.35, -0.01, 0.12], "H 117": [-0.02, -1.94, 5.11], "H 118": [-0.12, 0.29, -0.51], "H 119": [0.06, 0.41, 0.27], "H 120": [3.91, -1.14, 4.58], "H 121": [-2.95, 1.2, 1.99]}}, "run_times": ["r²SCAN relaxation in VASP (122 atoms): 858 s on 32 vCPUs (Intel Xeon).", "single point in VASP (r²SCAN), 8 runs (114 to 122 atoms): 89 to 1,255 s each on 32 vCPUs (AMD EPYC, Intel Xeon).", "single points of a free atom or molecule in VASP, in several spin states (r²SCAN), 5 runs (2 to 8 atoms): 141 to 392 s each on 16 vCPUs (AMD EPYC, Intel Xeon).", "a leg of a r²SCAN trajectory in VASP, 21 runs (122 atoms): 744 to 4,731 s each on 32 vCPUs (AMD EPYC, Intel Xeon).", "single points in VASP (r²SCAN, r²SCAN+rVV10, PBEsol, RPBE), 2 runs (120 to 122 atoms): 105 to 780 s each on 32 vCPUs (AMD EPYC, Intel Xeon).", "single points of a free atom or molecule in VASP, in several spin states (r²SCAN, r²SCAN+rVV10, PBEsol, RPBE) (2 atoms): 142 s on 16 vCPUs (AMD EPYC).", "r²SCAN single point in VASP, with Bader's charges by critic2 (122 atoms): 123 s on 32 vCPUs (AMD EPYC).", "single points in VASP (r²SCAN, HSE06), 2 runs (120 to 122 atoms): 888 to 2,007 s each on 32 vCPUs (AMD EPYC).", "single points of a free atom or molecule in VASP, in several spin states (r²SCAN, HSE06) (2 atoms): 226 s on 16 vCPUs (AMD EPYC)."]}